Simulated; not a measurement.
{"formula": "KCu2TaSe4", "space_group": "Ama2", "property": "band gap under pressure", "method": {"name": "r²SCAN+rVV10, from cells of slightly less and more volume with the shape and atoms relaxed, at 0 K", "program": "dft", "known_error": "In our tests of r²SCAN on nine mostly stiff crystals without moments, the gap's dE/d ln V was on average 1.0 eV from the measured one and its dE/dP 7 meV per GPa, though a soft crystal's error per GPa can be many times that."}, "notes": ["The slopes leave out spin–orbit coupling, which can change them.", "The remaining notes are on the crystal's structure and ground state.", "r²SCAN+rVV10 puts Cu's and Ag's filled d levels too high, so such a compound's gap is typically 0.6 to 1.1 eV too narrow, and can close."], "caution": "Some of these results are doubtful; see the notes after them.", "values": {"gap_slope_with_pressure_meV_per_GPa": -37.0, "gap_slope_with_log_volume_eV": 0.97, "least_direct_gap_slope_with_log_volume_eV": 0.79, "hydrostatic_bulk_modulus_GPa": 26.3}, "structure": {"cell": {"a": 7.635, "b": 18.838, "c": 5.633}, "sites": [["K", "4b", 0.25, 0.1825, 0], ["Cu", "4a", 0, 0, 0.2606], ["Cu", "4b", 0.25, 0.3926, 0.243], ["Ta", "4b", 0.25, 0.3902, 0.743], ["Se", "4b", 0.25, 0.2871, 0.492], ["Se", "4b", 0.25, 0.4972, 0.4941], ["Se", "8c", 0.0084, 0.1081, 0.4924]], "relaxed_in": "r²SCAN+rVV10", "starting_structure": "a measured one from the Crystallography Open Database"}, "ground_state": {"method": "r²SCAN+rVV10", "program": "dft", "energy_above_hull_meV_per_atom": 0, "band_gap_eV": 1.83, "band_gap_with_spin_orbit_eV": 1.82, "magnetic_order": "none"}, "notes_on_the_results": {"notes": ["With 2% less and more volume (steps of 0.02 in ln V), and the shape and atoms relaxed, the pressure changes by +0.56 and −0.49 GPa, which is a bulk modulus of 26.3 GPa. Each 1% of volume changes a by 0.37%, b by 0.45% and c by 0.18%.", "The r²SCAN+rVV10 gap changes by −19 meV when squeezed and by +20 meV when stretched, so dE/d ln V is 0.97 eV and dE/dP is −37.0 meV per GPa.", "The least direct gap changes by −16 meV when squeezed and by +15 meV when stretched, so its dE/d ln V is 0.79 eV and its dE/dP is −29.9 meV per GPa.", "A slope of under 1 eV in the volume is within the method's error, so even its sign is unsure."]}, "run_times": {"this_property": ["r²SCAN+rVV10 relaxation in a fixed cell, 6 runs (16 atoms, 120 k-points): from 20 s (1 step) to 45 s (5 steps) on 16 vCPUs (AMD EPYC), summing to 3.4 min.", "r²SCAN+rVV10 single point with band energies, 3 runs (16 atoms, 24 k-points, bands at 19 k-points): 13 to 14 s each on 16 vCPUs (AMD EPYC), summing to 40 s.", "Together these used 64 vCPU-minutes."]}}